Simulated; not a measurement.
{"material": "amorphous Mg₅₀Si₅₀ oxide", "nominal_atomic_percent": {"Mg": 20.0, "O": 60.0, "Si": 20.0}, "how_its_cells_were_made": "The learned potential PET-MAD-S 1.6 cooled 6 melts of about 100 atoms (starting temperature 3400 to 4100 K) at 75 to 89 K/ps, with its pressure corrected to DFT's, to 45% of their starting temperature, and then to 300 K in a few ps. VASP, in r²SCAN+rVV10 without spin, then relaxed each glass's atoms and volume at 0 K. Springs kept the hot anions from pairing. So fast a quench leaves more disorder than a real glass has, and the composition may really crystallise or unmix.", "cell": "Number 6 of 6. One cell's values scatter about the glass's.", "atoms_in_the_cell": {"Mg": 20, "O": 60, "Si": 20}, "structure": {"method": "A learned potential's quench, last relaxed in r²SCAN+rVV10 by our DFT code.", "cubic_cell_side_angstrom": 10.619, "positions_angstrom": {"Mg": [[1.9, 9.74, 0.79], [2.62, 1.8, 0.14], [6.23, 7.79, 7.65], [7.69, 6.76, 5.42], [5.37, 2.0, 1.77], [10.35, 7.66, 0.65], [4.96, 2.03, 8.12], [6.02, 7.67, 1.77], [7.17, 10.1, 5.55], [4.72, 7.79, 5.09], [0.63, 4.59, 0.92], [2.94, 9.16, 8.1], [5.65, 1.72, 5.04], [8.38, 8.91, 3.05], [9.25, 5.01, 7.44], [3.39, 6.88, 2.41], [7.91, 2.86, 10.37], [7.99, 2.52, 2.67], [6.08, 4.6, 3.56], [4.18, 6.71, 9.29]], "O": [[1.24, 3.23, 10.18], [3.35, 2.54, 9.0], [1.25, 2.68, 7.45], [5.99, 10.6, 4.08], [2.4, 7.44, 8.75], [0.8, 10.08, 4.0], [6.52, 8.31, 5.83], [2.01, 0.13, 6.84], [7.34, 9.16, 1.45], [7.25, 1.28, 1.23], [6.12, 5.51, 5.32], [5.33, 6.06, 7.76], [6.66, 6.26, 0.14], [10.11, 8.49, 2.37], [1.36, 5.09, 5.31], [9.54, 2.79, 1.12], [3.5, 6.4, 4.42], [2.02, 8.39, 2.26], [1.06, 0.87, 1.15], [0.75, 7.57, 4.58], [9.41, 9.14, 8.05], [6.1, 2.68, 3.47], [6.94, 2.1, 8.79], [8.55, 4.7, 9.48], [6.35, 3.68, 0.78], [4.49, 0.17, 1.83], [9.48, 5.91, 5.62], [5.99, 10.31, 10.18], [8.75, 3.27, 7.05], [10.55, 6.63, 8.03], [4.28, 5.14, 10.33], [2.33, 5.23, 1.95], [0.05, 0.68, 8.51], [8.82, 7.39, 9.88], [4.49, 8.09, 0.55], [8.01, 4.42, 3.17], [3.43, 0.04, 4.25], [3.79, 4.56, 6.31], [3.58, 2.8, 1.54], [0.75, 6.22, 10.45], [1.11, 3.12, 2.44], [4.85, 8.6, 8.74], [7.9, 7.01, 3.37], [9.05, 5.91, 1.2], [3.71, 9.03, 6.28], [1.92, 4.95, 8.36], [3.25, 10.21, 9.97], [3.25, 3.77, 3.97], [9.83, 1.39, 3.2], [4.79, 8.46, 3.22], [8.03, 6.87, 7.52], [5.98, 3.44, 6.93], [10.36, 5.64, 3.21], [4.4, 1.06, 6.47], [7.17, 1.26, 6.27], [0.37, 9.21, 10.19], [8.67, 10.55, 10.17], [10.46, 1.13, 5.81], [8.85, 9.99, 4.58], [5.26, 5.76, 2.15]], "Si": [[8.2, 5.94, 10.41], [0.81, 8.6, 3.31], [0.1, 1.95, 1.87], [7.42, 2.49, 7.28], [2.66, 3.74, 2.45], [9.23, 7.57, 8.29], [9.96, 10.09, 9.31], [5.51, 5.06, 0.67], [0.19, 6.04, 4.74], [3.41, 10.56, 5.88], [4.68, 10.11, 3.26], [0.76, 1.18, 7.13], [8.79, 5.74, 2.82], [10.14, 0.33, 4.45], [1.29, 6.32, 8.95], [4.66, 9.37, 10.19], [2.96, 5.01, 5.0], [1.98, 3.38, 8.76], [5.34, 4.93, 6.63], [7.32, 10.47, 0.49]]}}, "density": {"method": "The volume that VASP's r²SCAN+rVV10 gave after the learned potential's quench.", "known_error": "It was 4% from the measured density (root mean square) in 45 oxide glasses and dense films.", "g_per_cm3": 2.78}, "thermal_conductivity": {"method": "Calculated by the harmonic theory of Allen and Feldman, in r²SCAN+rVV10 without spin, by our plane-wave PAW DFT code. That relaxed the cell's atoms again at its volume, to 0.003 eV/Å, and found its force constants by perturbation theory, at 500 eV and Γ. They were interpolated to 4×4×4 wavevectors, with the long-ranged forces of the Born charges. A mode's diffusivity sums its couplings to the others by the heat flux, and we gave that sum's delta function a Gaussian's standard deviation of 1.4 meV, which is four spacings of the lower half of the modes. The modes have Bose–Einstein statistics, and the structure is frozen at every temperature. Anharmonicity, the long free paths of sound waves, any electrons' heat and a film's interfaces are left out.", "known_error": "It usually reads low, and it failed its check on films. For about 55 bulk oxide glasses at room temperature, it gave a median 0.8 of the measured value, and 0.65 to 1.1 for eight in ten. About a quarter of those were measured as diffusivities, which we multiplied by our own heat capacities. For 19 oxide and nitride films the median was 0.8 too, but that range was 0.5 to 1.6, and it predicted the changes between one laboratory's films no better than assuming none. In–Zn and In–Ga–Zn oxides read 0.45 to 0.75, and no oxide of Hf or Zr could be checked. Other temperatures are nearly unchecked, and the cold values can be much lower still, as Si₃N₄'s was at 100 K.", "at_300_k_w_per_m_k": 1.12, "along_x_y_and_z_at_300_k_w_per_m_k": [1.14, 1.13, 1.09], "by_temperature_w_per_m_k": {"100 K": 0.519, "150 K": 0.759, "200 K": 0.923, "250 K": 1.04, "300 K": 1.12, "400 K": 1.22, "500 K": 1.28, "600 K": 1.32}}, "dielectric_response": {"method": "Perturbation theory in r²SCAN+rVV10 by our DFT code, on a shifted 2×2×2 mesh, with the ions' part from the harmonic modes at Γ. One soft mode can dominate that part in a cell.", "known_error": "These weren't themselves checked against measurements. In 356 oxide cells both constants were a median 2% above those of a method in VASP, whose static constant erred by about 25% against measured oxides. That one was 1.6 to 1.8 times too high for five of nine films with much La or Zr, and only 0.4 to 0.6 of the four highest measured constants, those of Nb₂O₅, SrTa₂O₆, LaLuO₃ and a bismuth borate.", "electronic_dielectric_constant": 2.56, "static_dielectric_constant": 6.66, "mean_born_charges_e": {"Mg": 2.02, "O": -1.7, "Si": 3.09}}, "run_times": ["r²SCAN+rVV10 relaxation, perturbation theory with a field and Allen–Feldman sums in our DFT code (100 atoms): 356 s on 16 vCPUs (AMD EPYC)."]}